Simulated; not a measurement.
{"formula": "CrW2Se4S2", "space_group": "Pc", "property": "magnetic moments under pressure", "method": {"name": "r²SCAN+rVV10, from cells of slightly less and more volume with the shape and atoms relaxed, at 0 K", "program": "dft", "known_error": "In our tests of r²SCAN on three strongly magnetic metals, the net moment's fall with pressure was within 12% of the measured one in two of them, but three times too small in YFe₂, and in 29 crystals whose d ln m/d ln V was 1 or more, another meta-GGA found no magnetic order in half, and typically differed by a factor of two in the rest."}, "notes": ["Its molecules, chains or layers are only weakly bound to one another, so the modulus, and any slope per GPa, is rough.", "The values leave out spin–orbit coupling.", "The remaining notes are on the crystal's structure and ground state.", "Without a U, r²SCAN+rVV10 can turn an insulating sulfide or selenide with moments into a metal, as r²SCAN did GaV₄S₈ in our tests, though most such metals had no gap in HSE06 either.", "r²SCAN+rVV10 can give a metal moments that are too large, or that the real one lacks, and can choose the wrong order."], "values": {"log_moment_slope_with_log_volume": 0.52, "hydrostatic_bulk_modulus_GPa": 38.6}, "structure": {"cell": {"a": 19.093, "b": 3.265, "c": 5.65, "beta": 95.67}, "sites": [["Cr", "2a", 0, 0.2468, 0], ["W", "2a", 0.326, 0.25, 0.7767], ["W", "2a", 0.672, 0.25, 0.5588], ["Se", "2a", 0.2377, 0.2499, 0.4138], ["Se", "2a", 0.4142, 0.25, 0.4727], ["Se", "2a", 0.5838, 0.25, 0.8627], ["Se", "2a", 0.7604, 0.2499, 0.9217], ["S", "2a", 0.0747, 0.2537, 0.6917], ["S", "2a", 0.9252, 0.2535, 0.6417]], "relaxed_in": "r²SCAN+rVV10", "starting_structure": "a calculated one from the Alexandria database"}, "ground_state": {"method": "r²SCAN+rVV10", "program": "dft", "energy_above_hull_meV_per_atom": 111, "magnetic_order": "antiferromagnetic"}, "notes_on_the_results": {"notes": ["With 2% less and more volume (steps of 0.02 in ln V), and the shape and atoms relaxed, in the same magnetic order, the pressure changes by +0.86 and −0.68 GPa, which is a bulk modulus of 38.6 GPa. Each 1% of volume changes a by 0.76%, b by 0.12% and c by 0.11%, and the angles too.", "The integral of the spin density's size, which is 0.28 μB per atom, changes by −1.09% when squeezed and by +1.00% when stretched, so d ln m/d ln V is 0.52.", "The remaining notes are on the crystal's structure and ground state.", "The crystal's structure is within 0.1 Å of space group R3m.", "The crystal's relaxation began in space group P3m1 with 9 atoms in the primitive cell, and didn't keep that symmetry.", "The ground state's Fermi level lies about 0.7 eV below a gap of about 0.6 eV, with 4 holes between them for every 36 atoms."]}, "run_times": {"this_property": ["r²SCAN+rVV10 relaxation in a fixed cell, 7 runs (36 atoms, 140 k-points, spin-polarised): from 2.6 min (3 steps) to 17 min (5 steps) on 16 vCPUs, summing to 46 min."]}}